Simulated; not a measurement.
{"formula": "Cs5RbF6", "space_group": "C2/m", "property": "effective masses", "method": {"name": "r²SCAN without spin–orbit coupling or phonons, as the bare bands' conductivity masses, averaged over each edge's carriers at 300 K", "program": "The DFT code and BoltzTraP2 26.3.1", "known_error": "In our tests against HSE06 with spin–orbit coupling, r²SCAN's mean masses were 8% off for the electrons of 12 semiconductors and 13% off for the holes of nine, which were mostly too light."}, "notes": ["A carrier's mass is the harmonic mean over directions.", "The distance to the next band is the least at one k-point, among the states within 0.1 eV of the edge.", "Coordinates of k are in the reciprocal axes of the conventional cell.", "The remaining notes are on the crystal's structure and ground state.", "The gap of a halide in r²SCAN is typically 25 to 35% too narrow, by our tests."], "values": {"electron_mass_mₑ": 0.44, "electron_masses_by_direction_mₑ": {"at 13° from the normal to the bc plane": 0.43, "across that direction": 0.44}, "electron_density_of_states_mass_mₑ": 0.43, "effective_density_of_conduction_states_at_300_K_per_cm3": 7.1e+18, "conduction_bottom_at": "Γ", "distance_to_the_next_conduction_band_eV": 1.02, "hole_mass_mₑ": 2.7, "hole_masses_by_direction_mₑ": {"at 4° from [10−1]": 1.9, "along b": 3.4, "at 4° from [101]": 3.5}, "hole_density_of_states_mass_mₑ": 8.4, "effective_density_of_valence_states_at_300_K_per_cm3": 6.2e+20, "valence_top_at": "zone-boundary point k = (0, 1, 0)", "distance_to_the_next_valence_band_eV": 0.0}, "structure": {"cell": {"a": 7.291, "b": 12.625, "c": 7.285, "beta": 109.5}, "sites": [["Cs", "2a", 0, 0, 0], ["Cs", "4g", 0, 0.3328, 0], ["Cs", "4h", 0, 0.1666, 0.5], ["Rb", "2d", 0, 0.5, 0.5], ["F", "4i", 0.2604, 0, 0.7447], ["F", "8j", 0.2418, 0.3394, 0.7437]], "relaxed_in": "r²SCAN", "starting_structure": "a calculated one from the Alexandria database"}, "ground_state": {"method": "r²SCAN", "program": "dft", "energy_above_hull_meV_per_atom": 4, "magnetic_order": "none"}, "run_times": {"this_property": ["r²SCAN single point with band energies, 5 runs (12 atoms, 36 k-points): from 14 s (bands at 320 k-points) to 27 s (bands at 297 k-points) on 16 vCPUs (Intel Xeon), summing to 88 s.", "BoltzTraP2, band interpolation and Boltzmann transport (12 atoms, 13 bands, 583 irreducible k-points): 8 s on 4 vCPUs (AMD EPYC).", "Together these used 24 vCPU-minutes."]}}